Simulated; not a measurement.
{"formula": "MnNi2PtN", "space_group": "P4/mmm", "property": "relaxed structure and formation energy", "method": {"name": "r²SCAN", "program": "our DFT code", "known_error": "On magnetic metals in our tests, it missed measured formation enthalpies by 0.08 eV per atom and volumes by 2% on average. Its competing phases and elements may have used any of our builds. Put on one zero, their energies agreed within 0.13 meV per atom in nine of ten, but about one magnetic run in fifty ended in another state."}, "notes": ["A learned potential took the relaxation's first steps, and DFT finished it. No distortion of lower symmetry was looked for, except any that an order of spins or orbitals brings, so the crystal may be unstable against one.", "The values with spin–orbit coupling rest on a further run, with no atom moved and the spins started along c. All the others leave it out. In our tests on six compounds, our DFT code and VASP differed by 0.01 eV per atom on average in the coupling's effect on the formation energy.", "The hull is built from a list of measured and predicted phases of these elements, in the same method. Most of those were relaxed by a learned potential and then loosely by DFT, which in a few left the potential's cell as it was.", "In our tests the cohesive energies of 22 transition metals missed by 0.4 eV per atom on average, and a compound carries its elements' errors in proportion.", "The states at the Fermi level are averaged over about 0.1 eV.", "Our list of phases has no other structure of this formula, so none was compared.", "r²SCAN can give a metal moments that are too large, or that the real one lacks, and can choose the wrong order."], "structure": {"cell": {"a": 3.794, "c": 3.914}, "sites": [["Mn", "1a", 0, 0, 0], ["Ni", "2e", 0, 0.5, 0.5], ["Pt", "1c", 0.5, 0.5, 0], ["N", "1b", 0, 0, 0.5]], "relaxed_in": "r²SCAN", "before_relaxation": {"source": "a calculated one from the Alexandria database", "space_group": "P4/mmm", "cell": {"a": 3.816, "c": 3.916}, "sites": [["Mn", "1a", 0, 0, 0], ["Ni", "2e", 0, 0.5, 0.5], ["Pt", "1c", 0.5, 0.5, 0], ["N", "1b", 0, 0, 0.5]]}}, "values": {"formation_energy_eV_per_atom": -0.309, "energy_above_hull_meV_per_atom": 0, "cohesive_energy_eV_per_atom": 4.91, "band_gap_eV": 0.0, "states_at_fermi_level_per_eV_per_atom": 0.6, "unenhanced_sommerfeld_coefficient_mJ_per_K2_per_mol_of_atoms": 1.41, "density_g_per_cm3": 11.24, "volume_Å3_per_atom": 11.27, "magnetic_order": "ferrimagnetic", "kind_of_order_is_decided_in_this_method": true, "net_moment_μB_per_formula_unit": 0.65, "formation_energy_with_spin_orbit_eV_per_atom": -0.298, "band_gap_with_spin_orbit_eV": 0.0, "states_at_fermi_level_with_spin_orbit_per_eV_per_atom": 0.71, "dimensions_of_bonding": 3, "is_polar": false, "nearest_neighbours_Å": {"Ni–N": 1.9, "Mn–N": 1.96, "Mn–Pt": 2.68}, "neighbours": {"Mn": "2 N at 1.96 Å (180° apart), 4 Pt at 2.68 Å and 8 Ni at 2.73 Å", "Ni": "2 N at 1.90 Å (180° apart), 4 Ni at 2.68 Å, 4 Mn at 2.73 Å and 4 Pt at 2.73 Å", "Pt": "4 Mn at 2.68 Å and 8 Ni at 2.73 Å [cuboctahedron]", "N": "4 Ni at 1.90 Å and 2 Mn at 1.96 Å [NNi₄Mn₂ octahedron]"}, "shortest_distances_of_other_pairs_Å": {"Mn–Mn": 3.79, "Pt–Pt": 3.79}, "lowest_mixture_of_other_formulas": [{"formula": "Ni3Pt", "space_group": "Pm-3m", "share_of_atoms": 0.457, "formation_energy_eV_per_atom": -0.09, "structure_is_from": "the Materials Project"}, {"formula": "NiMn2N2", "space_group": "I4/mmm", "share_of_atoms": 0.286, "formation_energy_eV_per_atom": -0.473, "structure_is_from": "the Materials Project"}, {"formula": "MnPt", "space_group": "P4/mmm", "share_of_atoms": 0.171, "formation_energy_eV_per_atom": -0.76, "structure_is_from": "the Materials Project"}, {"formula": "N2", "space_group": "Pa-3", "share_of_atoms": 0.086, "formation_energy_eV_per_atom": -0.016, "structure_is_from": "the Materials Project"}], "energy_above_that_mixture_meV_per_atom": -1}, "notes_on_the_results": {"notes": ["The formation energy is relative to antiferromagnetic δ-Mn (lower in r²SCAN than its usual form), ferromagnetic fcc Ni, fcc Pt and N₂ molecules."]}, "run_times": {"relaxation_and_ground_state": ["The learned potential PET-OMat, first guess at the structure, which DFT may not use (5 atoms): 9 s on 4 vCPUs (AMD EPYC).", "Our DFT code, r²SCAN single point, 14 runs (spin-polarised): from 7 s (5 atoms, 150 k-points) to 49 s (10 atoms, 320 k-points, light settings) on 4 vCPUs (Intel Xeon), summing to 4.7 min.", "Our DFT code, r²SCAN single point (10 atoms, 800 k-points, spin-polarised): 14 s on 16 vCPUs (AMD EPYC).", "Our DFT code, r²SCAN relaxation (5 atoms, 686 k-points, spin-polarised, 6 steps): 19 s on 4 vCPUs (Intel Xeon).", "Our DFT code, r²SCAN relaxation, 4 runs (spin-polarised): from 11 s (5 atoms, 1,458 k-points, 5 steps) to 19 s (10 atoms, 7×7×7 k-mesh, 7 steps) on 16 vCPUs, summing to 61 s.", "Our DFT code, r²SCAN single point with band energies (10 atoms, 800 k-points, bands at 304 k-points, spin-polarised): 37 s on 16 vCPUs (Intel Xeon).", "Our DFT code, r²SCAN single point with density of states (10 atoms, 160 k-points, 1,280-point k-mesh for the density of states, spin-polarised): 18 s on 16 vCPUs (Intel Xeon).", "Our DFT code, r²SCAN+SOC single point with density of states (10 atoms, 160 k-points, 1,280-point k-mesh for the density of states): 86 s on 16 vCPUs (Intel Xeon).", "Together these used 78 vCPU-minutes."]}}